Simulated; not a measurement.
{"formula": "Na2V(CO3)(PO4)", "space_group": "P2_1", "property": "magnetic ordering temperature, exchange couplings and magnons", "method": {"name": "r²SCAN+U (U = 1 eV on V) fit to collinear orders' energies, with a classical Monte Carlo", "program": "The DFT code and UppASD 6.0.2", "known_error": "On oxides and fluorides with a U it was mostly too low, and came within a quarter of the measured ordering temperature for 7 of 9 in our first test but only 1 of 11 in a second, where it gave 0.1 to 2 times the measured one, and it was far too high for a ferromagnetic iodide."}, "notes": ["These values belong to the calculated collinear order, which may well not be the real one, and another order would have others.", "The couplings are from the energies of collinear orders, with the relaxed crystal held. 16 runs were made, in cells of up to 48 atoms. The k-meshes have 18 to 36 points.", "The model leaves out anisotropy, which can hold a collinear order against a small gain.", "The Curie–Weiss temperature is much rougher than an ordering temperature, and can have the wrong sign where couplings compete.", "A coupling's neighbours are the number of such pairs that an atom of its first site has, on average.", "With the same couplings, quantum spins S would have mean-field and Curie–Weiss temperatures (S + 1)/S times as large as these classical ones.", "With a U the couplings and magnons may still be too strong. Classical spins order too low, which can hide that in the temperature.", "The remaining notes are on the crystal's structure and ground state.", "In our tests on oxides, the gap in r²SCAN with a U missed measured ones by 0.5 eV on average, and was about as often too wide as too narrow.", "r²SCAN+U can choose the wrong magnetic order, or give one to a crystal that really has none."], "caution": "Some of these results are doubtful; see the notes after them.", "values": {"curie_temperature_K": null, "mean_field_temperature_K": null, "curie_weiss_temperature_K": 1.3, "model_keeps_the_order": false, "magnon_bandwidth_meV": null, "mean_spins_with_what_they_induce_μB": {"V": 2.0}, "chief_couplings": [{"pair": "V–V", "distance_Å": 4.89, "neighbours": 2, "J_meV": 0.12}, {"pair": "V–V", "distance_Å": 5.18, "neighbours": 2, "J_meV": 0.17}, {"pair": "V–V", "distance_Å": 5.18, "neighbours": 2, "J_meV": -0.02}, {"pair": "V–V", "distance_Å": 6.39, "neighbours": 2, "J_meV": -0.11}, {"pair": "V–V", "distance_Å": 7.13, "neighbours": 2, "J_meV": 0.0}, {"pair": "V–V", "distance_Å": 7.52, "neighbours": 2, "J_meV": 0.0}, {"pair": "V–V", "distance_Å": 8.23, "neighbours": 2, "J_meV": 0.0}]}, "structure": {"cell": {"a": 5.186, "b": 6.395, "c": 8.935, "beta": 91.69}, "sites": [["Na", "2a", 0.2198, 0, 0.0834], ["Na", "2a", 0.2564, 0.2564, 0.7291], ["V", "2a", 0.2148, 0.4688, 0.3381], ["C", "2a", 0.2904, 0.4776, 0.0683], ["P", "2a", 0.2834, 0.9752, 0.424], ["O", "2a", 0.0583, 0.477, 0.121], ["O", "2a", 0.1223, 0.9857, 0.5644], ["O", "2a", 0.2089, 0.7861, 0.3234], ["O", "2a", 0.2297, 0.1652, 0.3207], ["O", "2a", 0.332, 0.459, 0.9314], ["O", "2a", 0.4291, 0.4614, 0.5328], ["O", "2a", 0.4742, 0.4932, 0.1702]], "relaxed_in": "r²SCAN+U (U = 1 eV on V)", "starting_structure": "a calculated one from the Materials Project"}, "ground_state": {"method": "r²SCAN+U", "program": "dft", "energy_above_hull_meV_per_atom": 18, "magnetic_order": "ferromagnetic", "kind_of_order_is_decided_in_this_method": false}, "notes_on_the_results": {"notes": ["They are fitted to E = −Σ J e·e over pairs of unit vectors, so a positive J favours parallel spins. There are 7 couplings, out to 8.2 Å, which take in those of longer bonds. The fit has no separate term for one bond within that reach, at 8.23 Å, so its coupling is either missing or taken in by others. The fit misses the energies by 0.00 meV per spin, where those energies span 0.59 meV per spin.", "All of one atom's couplings add up to: V +0.32 meV.", "Cooled in UppASD, the model ends in a spiral or canted state, 0.02 meV per spin below this order. That gain is 12.6% of the cooled state's energy. In that state the V–V pairs at 4.89 Å that are parallel in this order have a mean cosine of +0.65, and the V–V pairs at 6.39 Å that are parallel in this order have a mean cosine of −0.14.", "In a classical Monte Carlo (UppASD) the cooled state orders at 0.41 K, against 1.4 K in mean field. Since that state isn't the collinear order that was calculated, neither of its temperatures is given as a value. In one direction its order has next to no stiffness, since its layers or chains are hardly coupled or since couplings cancel, and a lone layer or chain of such spins never quite orders. So the Monte Carlo's figure is only an estimate: the temperature at which the order spreads across the finite sample that was simulated, or across one of its layers. Whether and where the real crystal orders would depend on its anisotropy and on quantum fluctuations, which are left out.", "The remaining notes are on the crystal's structure and ground state.", "Another structure of this formula, one from the Materials Project in space group P2_1/m, lies 9 meV per atom below the crystal.", "The magnetic order is undecided, since the lowest states are too close to rank with confidence."]}, "run_times": {"this_property": ["r²SCAN+U single point, 15 runs (spin-polarised): from 13 s to 44 s (both of those: 48 atoms, 24 k-points) on 16 vCPUs, summing to 7.1 min.", "r²SCAN+U single point (24 atoms, 36 k-points, spin-polarised): 50 s on 4 vCPUs (Intel Xeon).", "UppASD, classical Heisenberg Monte Carlo temperature scan with the model's ground state (2 spins and 14 couplings per cell, supercells of some thousands of spins): 29 s on 16 vCPUs (Intel Xeon).", "Together these used 2.1 vCPU-hours."]}}